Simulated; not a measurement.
{"material": "amorphous C₅₄Si₄₆ at 2.598 g/cm³", "family": "covalent amorphous films", "design": {"base": "C", "second": "Si", "second_percent": 46, "third": null, "third_percent": 0, "fourth": null, "fourth_percent": 0, "packing": 99}, "nominal_atomic_percent": {"C": 54.0, "Si": 46.0}, "method": "One cell of this glass, which learned potentials quenched from the melt and DFT then relaxed. One cell's values scatter about the glass's. Springs hindered gas molecules from forming while it was hot, and where there is Si they also hinder any O from bonding to C or H. The density is an input. So fast a quench leaves far more dangling bonds than a real film has, and the composition may really crystallise or unmix. VASP then calculated the cells in r²SCAN+rVV10 at one k-point, without spin. A cell counts as relaxed if no force is over 0.15 eV/Å. A learned potential proposes how the ions follow a strain or a field, and directions in which it slides are pinned. That can leave one cell's modulus a fifth too high. The moduli are Voigt's averages, an upper bound. Neighbours are counted within 0.4 Å of the sum of their covalent radii but not across four-membered rings, and their means are over the atoms other than hydrogen. The mean bond length averages each kind of bond's median, and leaves out bonds to hydrogen. The formation energy is from the elements' crystals and molecules, whose runs had their own cutoff and k-meshes, with no correction. The electrons' responses are plain r²SCAN's. The spectrum is of independent electrons on a finer mesh, with the empty bands raised by HSE06's shift. The index is at 633 nm, from ε∞ in a finite field, with that spectrum's dispersion. A defect's absorption can pull a cell's index below √ε∞.", "check_against_measurements": {"summary": "Against measurements on deposited films, at their measured densities, this method's mean error, and its root-mean-square error in a change, were: Young's modulus 15% high and 31% (9 cases, and 4 with no value); index 31% high and 76% (10 cases, and 7 with no value); dielectric constant κ 4% low and 23% (13 cases, and 1 with no value). Over amorphous materials of all sorts, they were 1% high and 2% for 50 bond lengths, and 1% high and 13% for 53 coordination numbers. The index did no better than predicting no change. No formation energy or thermal conductivity was compared.", "properties": {"Young's modulus": {"bar": "missed, with an error in a change of 31%, against a bar of 22% and 143% for predicting no change", "least_change_taken_as_resolved": "37%"}, "dielectric constant κ": {"bar": "missed, with an error in a change of 23%, against a bar of 15% and 40% for predicting no change", "least_change_taken_as_resolved": "27%"}, "mean bond length": {"bar": "missed, with an error in a change of 2.7% among films, against a bar of 2% and 22% for predicting no change", "least_change_taken_as_resolved": "4%"}, "mean coordination number": {"bar": "missed, with an error in a change of 13% (15% among films), against a bar of 10% and 69% for predicting no change", "least_change_taken_as_resolved": "17%"}}, "failed": {"refractive index": "an error in a change of 76%, against a bar of 3.5% and 18% for predicting no change"}}, "atoms_in_the_cell": {"C": 54, "Si": 46}, "density_g_per_cm3": 2.598, "youngs_modulus_gpa": 257.044, "mean_coordination": 3.84, "mean_bond_length_angstrom": 1.918, "formation_energy_ev_per_atom": 0.279, "pressure_gpa": -11.442, "bulk_modulus_gpa": 118.499, "shear_modulus_gpa": 112.89, "failures": [], "structure_from_the_learned_potential": {"cubic_cell_side_angstrom": 10.744, "positions_angstrom": {"C": [[0.163, 7.253, 8.483], [8.839, 2.409, 0.441], [6.547, 4.395, 3.253], [3.682, 7.581, 7.176], [7.992, 4.733, 3.222], [6.583, 9.155, 10.587], [7.909, 9.135, 0.25], [6.357, 7.636, 2.422], [7.311, 1.337, 5.424], [8.728, 9.408, 4.342], [1.163, 10.111, 3.364], [6.169, 9.454, 9.149], [1.335, 2.104, 4.288], [1.926, 2.639, 7.13], [4.316, 9.631, 1.985], [3.683, 4.514, 2.039], [10.689, 4.466, 1.64], [0.04, 4.294, 9.038], [2.622, 5.071, 8.921], [1.008, 6.734, 3.116], [2.434, 10.539, 6.412], [7.136, 3.799, 7.542], [3.0, 4.344, 3.157], [4.426, 4.62, 0.962], [4.281, 1.957, 4.827], [9.331, 6.757, 0.904], [4.185, 7.543, 10.239], [9.272, 1.403, 3.315], [4.382, 4.481, 6.717], [1.082, 8.526, 8.698], [7.688, 1.012, 8.556], [1.203, 2.032, 10.102], [1.819, 9.938, 0.286], [1.609, 5.46, 5.868], [3.086, 1.328, 1.985], [6.326, 6.573, 5.538], [7.841, 3.772, 0.407], [0.259, 1.062, 9.209], [4.493, 0.992, 10.436], [0.468, 8.289, 5.753], [9.75, 3.339, 5.697], [5.015, 1.283, 7.357], [9.22, 8.634, 3.36], [10.455, 0.481, 6.047], [8.998, 9.211, 9.905], [6.612, 6.645, 8.149], [8.113, 9.115, 6.782], [6.245, 1.835, 2.248], [7.65, 6.299, 9.151], [5.327, 9.521, 5.139], [1.722, 6.611, 0.176], [4.106, 7.066, 4.046], [9.498, 3.764, 8.818], [9.12, 5.944, 6.3]], "Si": [[3.895, 2.746, 6.636], [2.707, 1.086, 0.105], [7.867, 9.884, 8.463], [0.049, 2.711, 0.9], [7.17, 10.065, 5.313], [0.096, 6.651, 6.576], [9.766, 9.512, 5.943], [0.276, 1.34, 2.859], [5.132, 7.854, 8.634], [1.651, 3.438, 8.811], [5.477, 0.532, 9.038], [0.946, 3.469, 5.69], [8.129, 1.631, 2.01], [4.798, 7.685, 5.683], [4.279, 0.281, 5.892], [2.021, 8.781, 6.982], [2.963, 2.414, 3.516], [8.194, 8.052, 1.834], [4.819, 0.755, 1.479], [9.174, 7.288, 9.727], [2.484, 10.246, 2.058], [3.429, 5.802, 10.469], [1.299, 0.314, 4.965], [3.076, 5.626, 7.168], [0.313, 5.003, 3.376], [5.996, 5.174, 6.962], [6.817, 1.932, 7.18], [9.18, 4.852, 4.645], [0.359, 8.36, 3.801], [4.97, 8.688, 3.4], [0.246, 9.939, 9.838], [2.319, 8.293, 10.255], [2.536, 6.025, 4.084], [6.156, 3.698, 1.508], [1.048, 0.984, 7.365], [5.256, 8.355, 0.9], [7.826, 4.466, 9.345], [9.156, 1.874, 9.333], [5.9, 6.21, 3.709], [6.062, 2.334, 4.138], [9.171, 1.643, 5.134], [0.421, 6.34, 1.364], [0.964, 5.846, 9.36], [8.845, 4.975, 1.538], [7.679, 7.214, 6.611], [8.905, 4.19, 7.072]]}}, "structure_relaxed_by_dft": {"cubic_cell_side_angstrom": 10.744, "positions_angstrom": {"C": [[0.131, 7.247, 8.452], [8.843, 2.435, 0.426], [6.527, 4.421, 3.299], [3.644, 7.589, 7.196], [8.03, 4.653, 3.211], [6.571, 9.156, 10.61], [7.902, 9.149, 0.277], [6.366, 7.629, 2.466], [7.313, 1.321, 5.422], [8.727, 9.4, 4.35], [1.171, 10.113, 3.361], [6.141, 9.459, 9.154], [1.335, 2.114, 4.281], [1.938, 2.615, 7.114], [4.329, 9.652, 2.009], [3.709, 4.529, 2.054], [10.713, 4.484, 1.66], [0.038, 4.265, 9.01], [2.605, 5.065, 8.903], [1.031, 6.751, 3.1], [2.435, 10.547, 6.421], [7.142, 3.796, 7.539], [3.04, 4.346, 3.174], [4.435, 4.637, 0.954], [4.281, 1.943, 4.807], [9.313, 6.752, 0.861], [4.163, 7.545, 10.283], [9.275, 1.372, 3.301], [4.36, 4.467, 6.646], [1.062, 8.541, 8.693], [7.669, 0.999, 8.556], [1.197, 2.059, 10.103], [1.823, 9.97, 0.279], [1.59, 5.436, 5.831], [3.081, 1.348, 1.97], [6.328, 6.578, 5.681], [7.819, 3.812, 0.382], [0.256, 1.076, 9.203], [4.517, 1.047, 10.438], [0.479, 8.281, 5.743], [9.754, 3.295, 5.693], [5.018, 1.29, 7.358], [9.224, 8.61, 3.356], [10.461, 0.472, 6.049], [9.009, 9.246, 9.918], [6.415, 6.548, 8.348], [8.142, 9.072, 6.81], [6.25, 1.86, 2.245], [7.638, 6.335, 9.016], [5.334, 9.511, 5.173], [1.705, 6.621, 0.144], [4.143, 7.076, 4.09], [9.5, 3.736, 8.832], [9.15, 5.903, 6.27]], "Si": [[3.898, 2.723, 6.595], [2.73, 1.124, 0.1], [7.856, 9.872, 8.481], [0.038, 2.716, 0.909], [7.177, 10.053, 5.317], [0.124, 6.636, 6.527], [9.788, 9.503, 5.957], [0.273, 1.325, 2.844], [5.061, 7.912, 8.668], [1.675, 3.414, 8.78], [5.525, 0.565, 9.05], [0.956, 3.421, 5.69], [8.126, 1.647, 2.001], [4.798, 7.715, 5.738], [4.286, 0.278, 5.896], [1.997, 8.79, 6.983], [2.966, 2.412, 3.494], [8.195, 8.048, 1.851], [4.83, 0.774, 1.487], [9.184, 7.356, 9.715], [2.498, 10.268, 2.065], [3.408, 5.796, 10.47], [1.302, 0.321, 4.964], [3.074, 5.608, 7.15], [0.255, 5.097, 3.372], [5.95, 5.144, 6.99], [6.815, 1.91, 7.155], [9.175, 4.795, 4.643], [0.36, 8.381, 3.791], [4.988, 8.707, 3.428], [0.242, 9.957, 9.844], [2.304, 8.312, 10.249], [2.59, 6.009, 4.095], [6.142, 3.716, 1.524], [1.044, 0.965, 7.365], [5.248, 8.353, 0.938], [7.823, 4.434, 9.292], [9.157, 1.844, 9.331], [5.894, 6.208, 3.752], [6.065, 2.339, 4.139], [9.167, 1.599, 5.127], [0.424, 6.346, 1.337], [0.969, 5.865, 9.343], [8.841, 4.978, 1.541], [7.819, 7.217, 6.514], [8.919, 4.159, 7.052]]}}, "run_times": ["melt and quenches on learned NEPs in LAMMPS, and an anneal on PET-MAD-S 1.6, 6 runs (100 atoms): 3,178 to 3,315 s each on 4 vCPUs (Intel Xeon).", "r²SCAN+rVV10 relaxation in VASP, 6 runs (100 atoms): 334 to 1,867 s each on 16 vCPUs (AMD EPYC, Intel Xeon).", "r²SCAN response to a field in VASP, with no result, 2 runs: 43 to 71 s each on 16 vCPUs (AMD EPYC, Intel Xeon).", "r²SCAN+rVV10 elastic constants in VASP, 6 runs (100 atoms): 534 to 1,924 s each on 16 vCPUs (AMD EPYC, Intel Xeon).", "HSE06 levels in VASP, 4 runs (100 atoms): 102 to 318 s each on 16 vCPUs (AMD EPYC, Intel Xeon).", "r²SCAN optical spectrum in VASP, 4 runs (100 atoms): 310 to 461 s each on 16 vCPUs (AMD EPYC, Intel Xeon).", "r²SCAN response to a field in VASP, 2 runs (100 atoms): 782 to 1,085 s each on 16 vCPUs (AMD EPYC).", "r²SCAN+rVV10 force constants in VASP, 2 runs (100 atoms): 481 to 729 s each on 16 vCPUs (AMD EPYC)."]}